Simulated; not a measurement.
{"formula": "SiC", "space_group": "P6_3mc", "property": "self-trapping of a carrier as a small polaron", "of": {"carrier": "hole"}, "method": {"name": "r²SCAN supercell at one k-point, searched from several distortions in PBEsol, with the carrier's self-interaction avoided by taking its energy from an orbital of the distorted, neutral cell and its forces from a run with a twentieth of it", "program": "VASP 6.6.1, with our DFT code for the permittivities", "known_error": "In 34 cases in oxides and halides, of which only three were free holes, it agreed with measurement on whether a carrier traps itself."}, "notes": ["The supercell has 144 atoms, and its images lie 9.2 Å apart. In that cell, at one mean-value k-point, away from Γ, VASP relaxed three starting distortions with PBEsol, in which none bound the hole, and then the likeliest of them with r²SCAN. In r²SCAN, at that k-point, the undistorted cell's highest filled orbital is 86% on C and 14% on Si, counting only what lies within spheres about the atoms.", "A starting distortion around a single atom was calculated for C, and for no other element. A lower state may have been missed, since the starting structures covered three of the four sites of C.", "Only a few of the crystal's bonds and sites were distorted, so a trap elsewhere isn't ruled out.", "The remaining notes are on the crystal's structure and ground state.", "The gap in r²SCAN is typically 20 to 30% too narrow, by our tests."], "caution": "The crystal's structure or ground state is in some doubt; see the notes after the results.", "structure": {"cell": {"a": 3.079, "c": 20.137}, "sites": [["Si", "2a", 0, 0, 0], ["Si", "2b", "1/3", "2/3", 0.1249], ["Si", "2b", "1/3", "2/3", 0.3751], ["Si", "2b", "1/3", "2/3", 0.75], ["C", "2a", 0, 0, 0.0938], ["C", "2b", "1/3", "2/3", 0.2186], ["C", "2b", "1/3", "2/3", 0.4688], ["C", "2b", "1/3", "2/3", 0.844]], "relaxed_in": "r²SCAN", "starting_structure": "a measured one from the Crystallography Open Database"}, "values": {"trapping_energy_eV": 0.0}, "ground_state": {"method": "r²SCAN", "program": "our DFT code", "energy_above_hull_meV_per_atom": 0, "magnetic_order": "none"}, "notes_on_the_results": {"notes": ["No self-trapped hole was found. From the likeliest starting structure it spread too far to count as localised in both functionals, even when the forces that it exerts on the atoms were artificially increased. So the trapping energy is given as 0. A large polaron, wider than the cell, isn't ruled out.", "The remaining notes are on the crystal's structure and ground state.", "One structure of this formula that might lie lower, SiC (a second form in space group R3m, with 98 atoms in its primitive cell), went uncalculated, so the energy above the hull may be too low."]}, "run_times": {"this_property": ["Our DFT code, r²SCAN single point (16 atoms, 128 k-points): 8 s on 4 vCPUs (AMD EPYC).", "Our DFT code, r²SCAN DFPT Γ-point phonons, permittivity and Born charges with their ground state (16 atoms, 128 k-points, further k-points of its own for the field's response): 30 s on 16 vCPUs (AMD EPYC).", "pydefect, finite-size charge corrections, 4 runs: 4 to 5 s each on 4 vCPUs, summing to 19 s."]}}